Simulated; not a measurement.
{"series": "CH3C(O)CC(CH2)O* → CH3C(O)CC(CH)O* + H*, on the clean faces of conductors", "what_changes": "the face", "about": "These values are gathered from the members' own records, and the series may have further members that aren't given here. A pair of members is compared in the methods that have both. The methods disagree on it if two put it in opposite orders, each by more than any stated margin, and it's otherwise too close to tell if one is within that margin. Signs are counted likewise. A percentage is null where the mean size is within the margin. Agreement between methods doesn't show that they're right.", "quantities": [{"quantity": "the reaction's energy, in eV", "methods_and_checks": ["Plane-wave PAW DFT. rev-vdW-DF2 made the structures and vibrations, from starts that learned potentials proposed, and r²SCAN+rVV10, optB88-vdW and RPBE are single points on those structures. optB88-vdW is close kin to rev-vdW-DF2, so their agreement shows little, and RPBE has no dispersion, so it binds large fragments too weakly. A star marks what is adsorbed. Each fragment is alone in its cell on a clean face, where a film that grows is crowded and rough. Energies are electronic, with no zero-point energy unless they say so. Against 9 binding energies of H, O and small molecules on Ru, Rh and Ir, derived from measurements, the mean absolute error was 0.33 eV (29% of the mean size) in rev-vdW-DF2, 0.49 (43%) in r²SCAN+rVV10, 0.33 (29%) in optB88-vdW and 0.29 (25%) in RPBE. In rev-vdW-DF2, all of them were too strong. RPBE's error is mostly that of NH₃ and two alkanes, which it binds too weakly or not at all. In rev-vdW-DF2, 7 differences between them of over 0.2 eV (0.61 on average) were 25% off, and 100% had the right sign. So rev-vdW-DF2 missed our pass mark (0.2 eV and 25%, with differences under 50% off and 85% right in sign). Trends between faces are barely tested. No measured case had a halogen, a precursor or a large ligand, or was on Mo or a compound."], "members": [{"member": "Ir(211)", "rev-vdW-DF2": -0.3, "r²SCAN+rVV10": -0.48, "optB88-vdW": -0.16, "RPBE": -0.13}, {"member": "Mo(110)", "rev-vdW-DF2": -0.21, "r²SCAN+rVV10": -0.36, "optB88-vdW": -0.07, "RPBE": 0.0}], "agreement": {"margin": 0.05, "all methods but RPBE": {"on_each_member's_sign": {"agree": 2, "disagree": 0}, "on_each_pair's_order": {"agree": 1, "disagree": 0}}, "all methods": {"on_each_member's_sign": {"agree": 1, "disagree": 0, "too_close_to_tell": 1}, "on_each_pair's_order": {"agree": 1, "disagree": 0}}, "r²SCAN+rVV10 against rev-vdW-DF2": {"on_each_member's_sign": {"agree": 2, "disagree": 0}, "on_each_pair's_order": {"agree": 1, "disagree": 0}, "mean_difference": -0.165, "mean_absolute_difference_as_percent_of_the_mean_size": 64.7, "mean_absolute_difference_in_changes_between_members_as_percent_of_their_mean_size": 33.3}, "optB88-vdW against rev-vdW-DF2": {"on_each_member's_sign": {"agree": 2, "disagree": 0}, "on_each_pair's_order": {"agree": 1, "disagree": 0}, "mean_difference": 0.14, "mean_absolute_difference_as_percent_of_the_mean_size": 54.9, "mean_absolute_difference_in_changes_between_members_as_percent_of_their_mean_size": 0.0}, "RPBE against rev-vdW-DF2": {"on_each_member's_sign": {"agree": 1, "disagree": 0, "too_close_to_tell": 1}, "on_each_pair's_order": {"agree": 1, "disagree": 0}, "mean_difference": 0.19, "mean_absolute_difference_as_percent_of_the_mean_size": 74.5, "mean_absolute_difference_in_changes_between_members_as_percent_of_their_mean_size": 44.4}}}, {"quantity": "the barrier, as the rise from the reactants to the highest of them, the top and the products, in eV", "methods_and_checks": ["Plane-wave PAW DFT. rev-vdW-DF2 made the structures and vibrations, from starts that learned potentials proposed, and r²SCAN+rVV10, optB88-vdW and RPBE are single points on those structures. optB88-vdW is close kin to rev-vdW-DF2, so their agreement shows little, and RPBE has no dispersion, so it binds large fragments too weakly. A star marks what is adsorbed. Each fragment is alone in its cell on a clean face, where a film that grows is crowded and rough. Energies are electronic, with no zero-point energy unless they say so. Against 15 barriers of small molecules on Ru, Rh, Ir and NiAl, derived from measurements (three are those of functionals that match molecular beams, one of them RPBE), the mean absolute error was 0.41 eV (46% of the mean size) in rev-vdW-DF2, 0.50 (55%) in r²SCAN+rVV10, 0.35 (39%) in optB88-vdW and 0.16 (18%) in RPBE. On average rev-vdW-DF2 put the 7 from the gas 0.56 eV (77%) too low, the 5 splittings on the surface 0.29 eV (31%) too low and the 3 recombinations 0.28 eV (22%) too high. In rev-vdW-DF2, 29 differences between them of over 0.2 eV (0.87 on average) were 58% off, and 86% had the right sign. So rev-vdW-DF2 missed our pass mark (0.2 eV and 25%, with differences under 50% off and 85% right in sign). RPBE met it. Trends between faces are barely tested. No measured case had a halogen, a precursor or a large ligand, or was on Mo or a silicide."], "members": [{"member": "Ir(211)", "rev-vdW-DF2": 0.63, "r²SCAN+rVV10": 0.54, "optB88-vdW": 0.77, "RPBE": 0.81}, {"member": "Mo(110)", "rev-vdW-DF2": 0.84, "r²SCAN+rVV10": 0.84, "optB88-vdW": 0.99, "RPBE": 0.99}], "agreement": {"margin": 0.05, "all methods but RPBE": {"on_each_member's_sign": {"agree": 2, "disagree": 0}, "on_each_pair's_order": {"agree": 1, "disagree": 0}}, "all methods": {"on_each_member's_sign": {"agree": 2, "disagree": 0}, "on_each_pair's_order": {"agree": 1, "disagree": 0}}, "r²SCAN+rVV10 against rev-vdW-DF2": {"on_each_member's_sign": {"agree": 2, "disagree": 0}, "on_each_pair's_order": {"agree": 1, "disagree": 0}, "mean_difference": -0.045, "mean_absolute_difference_as_percent_of_the_mean_size": 6.1, "mean_absolute_difference_in_changes_between_members_as_percent_of_their_mean_size": 42.9}, "optB88-vdW against rev-vdW-DF2": {"on_each_member's_sign": {"agree": 2, "disagree": 0}, "on_each_pair's_order": {"agree": 1, "disagree": 0}, "mean_difference": 0.145, "mean_absolute_difference_as_percent_of_the_mean_size": 19.7, "mean_absolute_difference_in_changes_between_members_as_percent_of_their_mean_size": 4.8}, "RPBE against rev-vdW-DF2": {"on_each_member's_sign": {"agree": 2, "disagree": 0}, "on_each_pair's_order": {"agree": 1, "disagree": 0}, "mean_difference": 0.165, "mean_absolute_difference_as_percent_of_the_mean_size": 22.4, "mean_absolute_difference_in_changes_between_members_as_percent_of_their_mean_size": 14.3}}}]}